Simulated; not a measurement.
{"formula": "La2Au", "space_group": "Pnma", "property": "electric field gradients and quadrupole couplings", "method": {"name": "r²SCAN", "program": "dft", "known_error": "These runs use's own PAW data, which differ from the ground state's."}, "notes": ["The gradients are for atoms at rest. Vzz is the tensor's principal value of largest size. A coupling is the size of eQVzz/h, for the isotope's tabulated quadrupole moment Q (Stone, IAEA, INDC(NDS)-0833, 2021). A site's number counts its element's sites in the structure's order.", "Spin–orbit coupling is left out, which can move the gradients at and beside Au. In our tests it moved some heavy elements' by next to nothing, and Bi's in Bi₂Se₃ by over half."], "caution": "Some of these results are doubtful; see the notes after them.", "values": {"sites": {"La1": {"Vzz_1e21_V_per_m2": 2.46, "asymmetry": 0.13, "isotope": "139La", "quadrupole_coupling_size_MHz": 12.3, "highest_NQR_line_MHz": 2.62}, "La2": {"Vzz_1e21_V_per_m2": -7.9, "asymmetry": 0.16, "isotope": "139La", "quadrupole_coupling_size_MHz": 39.3, "highest_NQR_line_MHz": 8.41}, "Au": {"Vzz_1e21_V_per_m2": -11.3, "asymmetry": 0.49, "Vzz_axis": "along b", "isotope": "197Au", "quadrupole_coupling_size_MHz": 150, "highest_NQR_line_MHz": 77.7}}}, "structure": {"cell": {"a": 7.463, "b": 5.173, "c": 9.514}, "sites": [["La", "4c", 0.0002, 0.25, 0.1722], ["La", "4c", 0.1501, 0.25, 0.5922], ["Au", "4c", 0.2416, 0.25, 0.9084]], "relaxed_in": "r²SCAN", "starting_structure": "a calculated one from the Materials Project"}, "ground_state": {"method": "r²SCAN", "program": "dft", "energy_above_hull_meV_per_atom": 0, "magnetic_order": "none"}, "notes_on_the_results": {"notes": ["By Löwdin's projections in the DFT code, Au's d orbitals hold 9.50 electrons, and dxy + dx²−y² − (dxz + dyz)/2 − dz² is 0.00, with z along the axis of Vzz. These counts move charge from anions to cations, so they compare only between sites with like neighbours, and to about 0.03 electron. A positive imbalance makes Vzz more positive, but uneven p orbitals, which aren't counted, often outweigh it.", "The gradient at Au is less sure than the known error says. Those of linear gold(I) were 11 to 38% too small, and those of square-planar gold(III) up to 1.9 mm/s off, most of all where the measured one is near zero.", "At La1 and La2, a coarser mesh of k-points may change the gradient by up to a quarter, or by 0.04 × 10²¹ V/m² where it is small."]}, "run_times": {"this_property": ["r²SCAN single point with electric field gradients (12 atoms, 540 k-points): 3.4 min on 4 vCPUs (Intel Xeon).", "r²SCAN single point with electric field gradients on a coarser k-mesh as a check (12 atoms, 240 k-points): 1.7 min on 4 vCPUs (Intel Xeon).", "r²SCAN single point (12 atoms, 240 k-points): 18 s on 16 vCPUs (AMD EPYC).", "Together these used 25 vCPU-minutes."]}}